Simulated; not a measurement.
{"formula": "K4Na2Pd(HIO6)2·8H2O", "space_group": "P-1", "property": "band gap", "method": {"name": "HSE06, without phonons or spin–orbit coupling, but for the values that name the coupling", "program": "dft", "known_error": "We have no test on such crystals, and in our tests on nine compounds of Pd, Pt or Ir without moments, none an oxide, fluoride or chloride, HSE06 missed the measured gap by 0.3 eV on average, either way."}, "notes": ["If this gap lies between the filled and the empty d levels of Pd, excitations within that shell can absorb light far below it.", "The change that spin–orbit coupling makes to the gap is from HSE06 made self-consistent with it.", "Coordinates of k are in the reciprocal axes of the conventional cell."], "structure": {"cell": {"a": 6.726, "b": 7.205, "c": 10.805, "alpha": 93.33, "beta": 103.29, "gamma": 94.96}, "sites": [["K", "2i", 0.3939, 0.6644, 0.3912], ["K", "2i", 0.4146, 0.6798, 0.8636], ["Na", "2i", 0.2075, 0.1755, 0.7663], ["Pd", "1a", 0, 0, 0], ["H", "2i", 0.0383, 0.4713, 0.8806], ["H", "2i", 0.1209, 0.5114, 0.6293], ["H", "2i", 0.1422, 0.3534, 0.5314], ["H", "2i", 0.149, 0.3842, 1.004], ["H", "2i", 0.1909, 0.9855, 0.4309], ["H", "2i", 0.1773, 0.8739, 0.6112], ["H", "2i", 0.321, 0.639, 0.1362], ["H", "2i", 0.3553, 0.8572, 0.1401], ["H", "2i", 0.4136, 0.8937, 0.6216], ["I", "2i", 0.1556, 0.2027, 0.2588], ["O", "2i", 0.0144, 0.2966, 0.3727], ["O", "2i", 0.1022, 0.8941, 0.8537], ["O", "2i", 0.1413, 0.9577, 0.3382], ["O", "2i", 0.1587, 0.4043, 0.9167], ["O", "2i", 0.1707, 0.4223, 0.1774], ["O", "2i", 0.2021, 0.4063, 0.6197], ["O", "2i", 0.2635, 0.0712, 0.1316], ["O", "2i", 0.2914, 0.9646, 0.6024], ["O", "2i", 0.4125, 0.2639, 0.3622], ["O", "2i", 0.4259, 0.7422, 0.1393]], "relaxed_in": "r²SCAN", "starting_structure": "a measured one from the Crystallography Open Database"}, "values": {"band_gap_eV": 3.87, "gap_type": "indirect, but nearly direct", "valence_top_at": "zone-boundary point k = (0.5, 0, −0.5)", "conduction_bottom_at": "Γ", "least_direct_gap_eV": 3.9, "least_direct_gap_at": "Γ", "band_gap_with_spin_orbit_eV": 3.78, "least_direct_gap_with_spin_orbit_eV": 3.8}, "ground_state": {"method": "r²SCAN", "program": "dft", "energy_above_hull_meV_per_atom": 0, "band_gap_eV": 2.49, "band_gap_with_spin_orbit_eV": 2.43, "magnetic_order": "none"}, "run_times": {"this_property": ["HSE06 single point with band energies (47 atoms, 24 k-points, bands at 4 k-points): 58 s on 32 vCPUs (AMD EPYC).", "HSE06 single point with band energies (47 atoms, 12 k-points, bands at 2 k-points): 46 s on 16 vCPUs (AMD EPYC).", "HSE06+SOC single point with band energies (47 atoms, 12 k-points, bands at 2 k-points): 9.3 min on 8 vCPUs (AMD EPYC).", "Together these used 2.0 vCPU-hours."]}}